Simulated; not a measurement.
{"formula": "C6H7BrO3", "space_group": "P2_12_12_1", "property": "doping limits", "method": {"name": "r²SCAN+rVV10 supercells of the charged native defects, at one k-point, corrected for their size, and set against HSE06's band edges", "program": "VASP 6.6.1, with our DFT code for the band edges and the permittivity, and pydefect 0.10.1 for the correction", "known_error": "Where two crystals' limits differed by 0.75 eV or more, the one with the lower value had reached the higher measured carrier density in 26 of 26 p-type pairs, mostly against three oxides, and 36 of 47 n-type ones, and in wide gaps the limits can be too hopeful by 0.7 eV or more."}, "notes": ["A limit is the Fermi level at which the first of these native defects costs nothing, and says nothing of whether a dopant dissolves or is shallow. The growth may be as rich in Br as the element is at 0 K, and isn't limited by the hot gas.", "The remaining notes are on the crystal's structure and ground state.", "In a crystal of molecules, the gap in r²SCAN+rVV10 was typically 35 to 45% narrower than by G₀W₀ in our tests."], "caution": "Some of these results are doubtful; see the notes after them.", "values": {"host_band_gap_eV": 5.37, "p_type_limit_above_valence_band_eV": null, "n_type_limit_below_conduction_band_eV": 2.97, "growth_for_these_limits": "the one that needs the least gas"}, "structure": {"cell": {"a": 6.341, "b": 8.372, "c": 12.366}, "sites": [["C", "4a", 0.0235, 0.1794, 0.1755], ["C", "4a", 0.0422, 0.5949, 0.4089], ["C", "4a", 0.1025, 0.4437, 0.8282], ["C", "4a", 0.1147, 0.7229, 0.2307], ["C", "4a", 0.1725, 0.3553, 0.7331], ["C", "4a", 0.2374, 0.4643, 0.9278], ["H", "4a", 0.0653, 0.9589, 0.6573], ["H", "4a", 0.0922, 0.2513, 0.3917], ["H", "4a", 0.0552, 0.3065, 0.6779], ["H", "4a", 0.1363, 0.8533, 0.23], ["H", "4a", 0.1842, 0.2231, 0.1806], ["H", "4a", 0.1672, 0.3969, 0.9949], ["H", "4a", 0.1613, 0.6483, 0.0226], ["O", "4a", 0.0158, 0.6733, 0.132], ["O", "4a", 0.1795, 0.5268, 0.7352], ["O", "4a", 0.2369, 0.6296, 0.9536], ["Br", "4a", 0.1533, 0.0412, 0.9791]], "relaxed_in": "r²SCAN+rVV10", "starting_structure": "a measured one from the Crystallography Open Database"}, "ground_state": {"method": "r²SCAN+rVV10", "program": "our DFT code", "energy_above_hull_meV_per_atom": 347, "magnetic_order": "none"}, "notes_on_the_results": {"notes": ["The limits are from vacancies of C, H, O and Br; interstitial C, H, O and Br; the antisites C on H, C on O, C on Br, H on C, H on O, H on Br, O on C, O on H, O on Br, Br on C, Br on H and Br on O. Of the sites of C and H, only three each were calculated. Net charges are in brackets, with any spin. The elements' usual charges are no guide here, so each is taken with its electrons paired at growing charges of both signs, up to one that is too great for it, and beyond 4 only as far as its ions' full charges lead. Unpaired electrons are tried where one of those states has a level for them. A listed state needn't be the defect's stable one anywhere in the gap, and at a high charge may include carriers that the host traps beside it. A defect that rebuilds its bonds in a way that wasn't calculated may cost less, which would make a limit too hopeful. The supercell has 136 atoms, and its images lie 10.5 Å apart. There, at one mean-value k-point, away from Γ, VASP relaxed 382 defect structures with PBEsol, and then, with r²SCAN+rVV10, each defect's best at each charge that it held. A relaxation stops, often at its first step in the second functional, once it is predicted to gain under 4 meV more in the first or 8 meV in the second, and that gain is counted. One that runs out of steps may have up to 50 meV left. The size correction (after Kumagai and Oba) uses a static permittivity of 3.1 to 4.1 by axis.", "Aligned by the mean electrostatic potential, HSE06's valence-band top lies 0.48 eV below r²SCAN+rVV10's, and its conduction-band bottom 0.50 eV above r²SCAN+rVV10's, whose gap is 4.40 eV with the supercell's settings. The chemical potentials are bounded by the crystal's competing phases, calculated in our DFT code with r²SCAN+rVV10 at 0 K, and by H₂ and O₂ at 1000 K and 1 bar, with free energies from CODATA and the NIST-JANAF tables. Any lower form of its own formula is ignored. These energies put the crystal 347 meV per atom above its competing phases of other formulas, so it is taken as level with them, which narrows the chemical potentials' range or fixes them. No growth is in equilibrium with so unstable a crystal. Its own atoms' chemical potentials are on average 0.35 eV higher than those that are used, and one element's may be many times that, which could shift a limit either way.", "p-type limit: not settled, since the atoms didn't settle around H on C (+), which might pin first. The structures that did settle put it at 1.28 eV or more, counted from the valence-band top into the gap. With the Fermi level at that value, O on Br (+) costs nothing. This is with chemical potentials, counted from the elements at 0 K, of 0.00 eV for C, −0.62 eV for H, −2.08 eV for O and −0.21 eV for Br, in equilibrium with elemental C, solid (H₃O)Br·2H₂O from the Materials Project, solid CO₂ from the Materials Project and solid (H₃O)Br from the Materials Project. By these energies the crystal can't form from H₂ and O₂ at 1000 K and 1 bar (−0.71 eV for H and −1.10 eV for O), so the growth that needs the least of those gases is taken, whether or not it is the best. For p-type doping it is usually the worst.", "In that growth, with the Fermi level at the valence-band top, the formation energies, in the order in which the donors would pin it, are −1.28 eV for O on Br (+), −1.25 eV for Br on O (+), −1.22 eV for H on O (+), −1.19 eV for interstitial H (+), −0.47 eV for the O vacancy (+, spin 1/2), −0.14 eV for Br on C (+), −0.13 eV for the O vacancy (2+), 0.46 eV for O on H (2+, spin 1/2), 1.43 eV for C on H (2+, spin 1/2), 0.82 eV for Br on H (+, spin 1/2), 0.94 eV for O on H (+), 3.06 eV for C on H (3+), 1.05 eV for interstitial Br (+), 1.37 eV for the Br vacancy (+), 1.59 eV for the H vacancy (+), 3.31 eV for C on O (2+), 3.40 eV for interstitial C (2+), 2.49 eV for interstitial C (+, spin 1/2), 2.62 eV for C on O (+, spin 1/2), 3.31 eV for interstitial O (+, spin 1/2), 3.34 eV for C on H (+) and 4.15 eV for C on Br (+). Where a defect costs more at a greater charge, by these energies it never takes that charge with the Fermi level in the gap. For the C vacancy (2+), a lower form of the H vacancy (+), a lower form of the O vacancy (2+), a lower form of interstitial C (2+), a lower form of interstitial Br (+), interstitial Br (3+), a lower form of C on H (+), a lower form of C on H (3+), a lower form of C on H (2+, spin 1/2), O on C (2+) and Br on C (3+) there is only a rough estimate from PBEsol, by which each would pin the Fermi level later. O on Br (+) has 1 C at 1.21 Å, where Br had 1 C at 1.91 Å, and lies 0.9 Å off the site, and one H atom has moved 1.7 Å towards the defect's site.", "n-type limit: 2.97 eV, counted from the conduction-band bottom into the gap. With the Fermi level there, H on C (−) costs nothing. This is in the same growth.", "In that growth, with the Fermi level at the conduction-band bottom, the formation energies, in the order in which the acceptors would pin it, are −2.97 eV for H on C (−), −1.89 eV for Br on O (−), −1.75 eV for the H vacancy (−), −1.60 eV for interstitial H (−), −1.57 eV for O on H (−), −1.18 eV for O on Br (−), −1.84 eV for the C vacancy (2−), −0.70 eV for interstitial O (2−), −0.32 eV for interstitial Br (−), −0.28 eV for interstitial O (−, spin 1/2), 0.76 eV for the Br vacancy (−), 2.38 eV for C on H (2−, spin 1/2), 2.14 eV for C on H (−) and 2.56 eV for C on Br (−). Where a defect costs more at a greater charge, by these energies it never takes that charge with the Fermi level in the gap. For a lower form of the C vacancy (2−), the C vacancy (4−), the C vacancy (−), the H vacancy (3−), the Br vacancy (3−), interstitial C (2−), interstitial H (3−), a lower form of interstitial O (2−), a lower form of C on H (−), C on H (3−), C on H (5−), C on O (2−), C on Br (3−), H on C (3−), H on O (−), O on C (2−), O on C (4−), O on H (3−), Br on C (−), Br on C (3−), Br on H (2−), Br on H (4−) and Br on O (3−) there is only a rough estimate from PBEsol, by which each would pin the Fermi level later. H on C (−) has 1 C at 1.09 Å, where C had 2 C at 1.33 to 1.50 Å (of which 1 C is now 2.19 Å away), and lies 1.0 Å off the site, and one H atom has moved 2.0 Å off its site.", "HSE06 often falls short in a gap this wide. DD-RSH-CAM, a hybrid whose exact exchange follows the crystal's screening in r²SCAN, puts the band edges 7.3 eV apart, by our DFT code and without spin–orbit coupling. In oxides that is often 0.5 eV or more too wide. With its edges in place of HSE06's, the same defects would give an n-type limit of 3.87 eV. In our tests on four oxides and nitrides, published n-type limits lay within about 0.2 eV of DD-RSH-CAM's, and three p-type ones between the two hybrids'.", "The C vacancy (4+), the C vacancy (3+), the H vacancy (3+), the H vacancy (2+), the O vacancy (4+), the O vacancy (3+), the Br vacancy (3+), the Br vacancy (2+), interstitial C (4+), interstitial C (3+), interstitial H (3+), interstitial H (2+), interstitial O (2+), interstitial O (4+), interstitial O (3+), C on O (4+), C on O (3+), C on Br (3+), C on Br (2+), H on C (3+), H on C (2+), H on O (3+), H on O (2+), H on Br (2+), H on Br (+), O on C (4+), O on C (3+), O on H (3+), O on Br (3+), O on Br (2+), Br on H (2+), Br on O (3+) and Br on O (2+) are left out, since each doesn't hold that charge here, and takes electrons from the valence band or from distant atoms. The O vacancy (2−), the O vacancy (−), interstitial C (4−), interstitial O (4−), interstitial Br (3−), C on O (4−), H on O (3−), H on Br (2−), H on Br (−) and O on Br (3−) are left out, since each doesn't hold that charge here, and gives electrons to the conduction band or to distant atoms. Whether a defect holds a charge was tested only in PBEsol or r²SCAN, so a state that is left out might be held with the Fermi level between r²SCAN's band edge and HSE06's. A hole or an electron in a wide orbital that is made of a band's own states is taken to move with that band's edge from r²SCAN to HSE06. The formation energies above include that change, which is 0.48 eV for O on H (2+, spin 1/2) and 0.48 eV for Br on H (+, spin 1/2).", "The remaining notes are on the crystal's structure and ground state.", "Its volume ends 5% smaller than in the measured structure from which it began. The calculation leaves out thermal and zero-point expansion."]}, "run_times": {"this_property": ["Our DFT code, r²SCAN single point, 2 runs (68 atoms): 13 s (18 k-points) and 17 s (72 k-points) on 16 vCPUs.", "Our DFT code, r²SCAN single point with band energies, 3 runs (68 atoms): from 9 s (18 k-points, bands at 4 k-points) to 26 s (18 k-points, bands at 36 k-points) on 16 vCPUs (AMD EPYC), summing to 53 s.", "Our DFT code, HSE06 single point (68 atoms, 12 k-points): 82 s on 32 vCPUs (Intel Xeon).", "Our DFT code, r²SCAN DFPT Γ-point phonons, permittivity and Born charges with their ground state (68 atoms, 18 k-points, further k-points of its own for the field's response): 2.6 min on 16 vCPUs (AMD EPYC).", "pydefect, finite-size charge corrections, 427 runs: 2 to 4 s each on 4 vCPUs, summing to 17 min.", "Our DFT code, r²SCAN DFPT permittivity and Born charges with their ground state (68 atoms, 18 k-points, further k-points of its own for the field's response): 32 s on 16 vCPUs (Intel Xeon).", "Our DFT code, RPA@r²SCAN dielectric matrix at one q-point with its ground state (68 atoms, 2 k-points, 2,738 empty bands, 100 eV screening cutoff): 4.9 min on 16 vCPUs (Intel Xeon).", "Our DFT code, DD-RSH-CAM single point (68 atoms, 12 k-points): 1.8 min on 32 vCPUs (Intel Xeon).", "Its runs, timed or not, include those on the perfect crystal, and any on an element, but not those behind its hull of competing phases."]}}